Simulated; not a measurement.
{"formula": "CdZn3Se4", "space_group": "Amm2", "property": "band gap", "method": {"name": "HSE06, without phonons or spin–orbit coupling, but for the values that name the coupling", "program": "dft", "known_error": "In our tests on 150 semiconductors to which it gave 1 to 4 eV, HSE06 missed the measured gap by 0.3 eV on average, and was up to about 1 eV too narrow in ionic ones."}, "notes": ["In our tests on 16 gaps under 4 eV, HSE06 with the coupling was 0.2 eV narrower than measured on average, and it can be 1 eV narrower in an ionic crystal."], "caution": "The crystal's structure or ground state is in some doubt; see the notes after the results.", "values": {"band_gap_eV": 2.03, "gap_type": "direct", "valence_top_at": "Γ", "conduction_bottom_at": "Γ", "least_direct_gap_eV": 2.03, "band_gap_with_spin_orbit_eV": 1.93}, "measured": ["Measured on Zn3CdSe4 (alloy, F-43m): band gap 2.46 eV (film, 15 K, photoluminescence)."], "structure": {"cell": {"a": 4.057, "b": 8.147, "c": 11.548}, "sites": [["Cd", "2a", 0, 0, 0], ["Zn", "2a", 0, 0, 0.4969], ["Zn", "4e", 0.5, 0.2486, 0.2477], ["Se", "2b", 0.5, 0, 0.3722], ["Se", "2b", 0.5, 0, 0.8606], ["Se", "4d", 0, 0.2381, 0.6284]], "relaxed_in": "r²SCAN+rVV10", "starting_structure": "a calculated one from the Materials Project"}, "ground_state": {"method": "r²SCAN+rVV10", "program": "dft", "energy_above_hull_meV_per_atom": 19, "band_gap_eV": 1.46, "magnetic_order": "none"}, "notes_on_the_results": {"notes": ["The gap with spin–orbit coupling is HSE06's, less the 0.10 eV that the coupling takes from the gap in r²SCAN on this structure.", "The remaining notes are on the crystal's structure and ground state.", "Another structure of this formula, one from the Materials Project in space group P-43m, lies 6 meV per atom below the crystal."]}, "run_times": {"this_property": ["HSE06 single point with band energies (8 atoms, 105 k-points, bands at 2 k-points): 38 s on 16 vCPUs (AMD EPYC).", "r²SCAN single point, 2 runs (8 atoms): 9 s (54 k-points) and 20 s (224 k-points) on 4 vCPUs (AMD EPYC).", "r²SCAN single point with band energies, 2 runs (8 atoms, 54 k-points): 8 s (bands at 4 k-points) and 14 s (bands at 76 k-points) on 4 vCPUs (AMD EPYC).", "r²SCAN+SOC single point with band energies (8 atoms, 54 k-points, with a search for the band edges over many further k-points): 26 s on 16 vCPUs (AMD EPYC).", "Together these used 20 vCPU-minutes.", "Of these, the runs added for a study of the band edges with spin–orbit coupling (methods run: r²SCAN, r²SCAN+SOC) used 10 vCPU-minutes.", "A calculation may also rest on runs that weren't added for it."]}}